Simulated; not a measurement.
{"formula": "MgSc2HfO6", "space_group": "R3", "property": "large polarons", "method": {"name": "r²SCAN, by Fröhlich's model and Feynman's solution of it, from the band masses, the Born charges and the vibrations at Γ", "program": "dft", "known_error": "In our tests on six simple semiconductors and halides, the electrons' coupling lay within 20% of the value that follows from measurements in five (listed by Devreese, arXiv:cond-mat/0004497) and was half of it in CuCl (whose measured phonon we took from memory), and holes, edges of d or f bands and compounds of Pb, Bi or Po weren't tested."}, "notes": ["Spin–orbit coupling is left out. Where an edge is made of the levels of Hf, other than s levels, it can change that carrier's mass severalfold, and the other values change with the mass.", "Masses are in electron masses, at the polar phonons' energy from each band edge, and α is the Fröhlich coupling. The model leaves out short-range forces, which can trap a carrier whatever its α.", "Here k is in the reciprocal vectors of the cell that is given.", "The remaining notes are on the crystal's structure and ground state.", "The gap in r²SCAN is typically 20 to 30% too narrow, by our tests."], "values": {"electron_frohlich_coupling": 5.06, "electron_polaron_binding_meV": 458, "electron_polaron_mass_m_e": null, "hole_frohlich_coupling": null, "hole_polaron_binding_meV": null, "hole_polaron_mass_m_e": null, "mean_longitudinal_polar_phonon_meV": 84}, "structure": {"cell": {"a": 5.311, "c": 14.216}, "sites": [["Mg", "3a", 0, 0, 0], ["Sc", "3a", 0, 0, 0.2129], ["Sc", "3a", 0, 0, 0.7102], ["Hf", "3a", 0, 0, 0.5005], ["O", "9b", 0.0061, 0.3057, 0.1057], ["O", "9b", 0.0371, 0.6669, 0.2709]], "relaxed_in": "r²SCAN", "starting_structure": "a calculated one from the Alexandria database"}, "ground_state": {"method": "r²SCAN", "program": "dft", "energy_above_hull_meV_per_atom": 49, "magnetic_order": "none"}, "notes_on_the_results": {"notes": ["ε∞ is 4.07 and ε₀ is 16.6, and 1/ε∞ − 1/ε₀, as a mean over directions, is 0.186. The longitudinal polar modes that screen most lie between 76 and 90 meV.", "Electrons, at a point near k = (0.18, 0.35, 0.31): the conductivity mass is 4.3, and α uses ⟨√m⟩² = 4.5. Summed over the polar modes, α is 5.06, and with a mean phonon of 84 meV the length √(ħ/2mω) is 3.2 Å. The polaron is bound by 458 meV, and its mass is 27. With the band's anisotropy, the coupling adds to the polaron's mass, to first order, as α = 7.03 would in a round band. By direction and band, the masses run from about 1.3 to 16 or more, so one mass stands for them only roughly. The polaron's mass counts as no value, since at so strong a coupling it rises steeply with any error in α, and the carrier may trap itself. Many carriers would lie further from the edge than the band was followed, so the conductivity mass and the polaron's mass are rough.", "Holes, at a point near k = (0, 0, 0.29): the conductivity mass is 7.2, and α uses ⟨√m⟩² = 8.0, over 2 bands. Summed over the polar modes, α is 6.70, and with a mean phonon of 84 meV the length √(ħ/2mω) is 2.4 Å. The polaron is bound by 644 meV, and its mass is 82. The bands' mixing, which is left out, would make the polaron heavier. By direction and band, the masses run from about 3.8 to 12 or more, so one mass stands for them only roughly. The polaron's binding and mass are unsure, since so strongly coupled a carrier may well trap itself and hop, which a large polaron's model doesn't describe. Many carriers would lie further from the edge than the band was followed, so the conductivity mass and the polaron's mass are rough. None of these numbers for the holes counts as a value, since in r²SCAN another valley at a point near k = (0.4, 0.17, 0.32), or a flat stretch of the band, lies within 0.05 eV of their edge, and the model leaves that out.", "Each band within 0.12 eV of an edge is calculated out to 0.4 Å⁻¹ from it, and interpolated smoothly between the calculated directions. The conductivity mass is from the carriers' mean squared speed in those bands, by Boltzmann's weights. Their kT is set to two fifths of the phonons' energy, so that a parabolic band's current would be carried at that energy.", "For the coupling and the range of masses, a band is taken as a parabola in each direction, which understates α and the polaron's mass where it flattens further out. Where it doesn't reach the phonons' energy, the parabola is fitted where it comes nearest to that, and is rough. In the coupling, a split-off band counts by its Boltzmann factor at 300 K, or is left out if it's over 0.04 eV away and flat in some direction. A polaron's mass is the conductivity mass times the factor that Feynman's whole solution gives for the ellipsoid that best fits its band."]}, "run_times": {"this_property": ["r²SCAN DFPT Γ-point phonons, permittivity and Born charges with their ground state (10 atoms, 98 k-points, further k-points of its own for the field's response): 21 s on 16 vCPUs (Intel Xeon).", "r²SCAN single point with band energies (10 atoms, 98 k-points, bands at 393 k-points): 15 s on 16 vCPUs (Intel Xeon).", "r²SCAN single point with band energies, 6 runs (10 atoms, 98 k-points): from 9 s (bands at 1 k-point) to 31 s (bands at 134 k-points) on 4 vCPUs (Intel Xeon), summing to 81 s.", "r²SCAN single point with band energies (10 atoms, 98 k-points, bands at 15 k-points): 11 s on 4 vCPUs (Intel Xeon).", "Together these used 16 vCPU-minutes."]}}